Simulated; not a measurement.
{"formula": "Ba5AuBi2O", "space_group": "P4/mmm", "property": "relaxed structure and formation energy", "method": {"name": "r²SCAN+rVV10", "program": "our DFT code"}, "notes": ["A learned potential took the relaxation's first steps, and DFT finished it. No distortion of lower symmetry was looked for, except any that an order of spins or orbitals brings, so the crystal may be unstable against one.", "The values with spin–orbit coupling rest on a further run, with no atom moved. All the others leave it out. In our tests on six compounds, our DFT code and VASP differed by 0.01 eV per atom on average in the coupling's effect on the formation energy.", "The hull is built from a list of measured and predicted phases of these elements, in the same method. Most of those were relaxed by a learned potential and then loosely by DFT, which in a few left the potential's cell as it was.", "In our tests the cohesive energies of 22 transition metals missed by 0.4 eV per atom on average, and a compound carries its elements' errors in proportion.", "Without spin–orbit coupling, which lowers free atoms of Tl, Pb, Bi and Po, the cohesive energy is too high.", "The states at the Fermi level are averaged over about 0.1 eV.", "A label such as Ba1 counts that element's sites, in the structure's order.", "The formation energy is relative to bcc Ba, fcc Au, rhombohedral Bi and O₂ molecules.", "Our list of phases has no other structure of this formula, so none was compared."], "values": {"formation_energy_eV_per_atom": -1.431, "energy_above_hull_meV_per_atom": 82, "cohesive_energy_eV_per_atom": 3.97, "band_gap_eV": 0.0, "states_at_fermi_level_per_eV_per_atom": 0.31, "unenhanced_sommerfeld_coefficient_mJ_per_K2_per_mol_of_atoms": 0.73, "density_g_per_cm3": 6.47, "volume_Å3_per_atom": 37.56, "magnetic_order": "none", "formation_energy_with_spin_orbit_eV_per_atom": -1.415, "band_gap_with_spin_orbit_eV": 0.0, "states_at_fermi_level_with_spin_orbit_per_eV_per_atom": 0.35, "dimensions_of_bonding": 3, "is_polar": false, "nearest_neighbours_Å": {"Ba–O": 2.6, "Ba–Au": 3.11, "Ba–Bi": 3.64}, "neighbours": {"Ba1": "2 Bi at 3.64 Å and 4 Au at 3.68 Å", "Ba2": "2 O at 2.60 Å (180° apart), 4 Bi at 3.68 Å and 4 Ba at 3.68 Å", "Ba3": "1 Au at 3.11 Å, 1 O at 3.13 Å (Au–Ba–O 180°) and 4 Bi at 3.72 Å", "Au": "6 Ba (2 at 3.11 and 4 at 3.68 Å, the nearest two 180° apart) [octahedron, uneven bonds]", "Bi": "9 Ba (1 at 3.64, 4 at 3.68 and 4 at 3.72 Å)", "O": "6 Ba (4 at 2.60 and 2 at 3.13 Å) [OBa₆ octahedron, uneven bonds]"}, "lowest_mixture_of_other_formulas": [{"formula": "Ba4Bi2O", "space_group": "I4mm", "share_of_atoms": 0.778, "formation_energy_eV_per_atom": -1.729, "structure_is_from": "the Materials Project"}, {"formula": "BaAu", "space_group": "Pnma", "share_of_atoms": 0.222, "formation_energy_eV_per_atom": -0.756, "structure_is_from": "the Materials Project"}], "energy_above_that_mixture_meV_per_atom": 82}, "structure": {"cell": {"a": 5.205, "c": 12.479}, "sites": [["Ba", "1a", 0, 0, 0], ["Ba", "2e", 0, 0.5, 0.5], ["Ba", "2h", 0.5, 0.5, 0.2494], ["Au", "1c", 0.5, 0.5, 0], ["Bi", "2g", 0, 0, 0.2915], ["O", "1d", 0.5, 0.5, 0.5]], "relaxed_in": "r²SCAN+rVV10", "before_relaxation": {"source": "a calculated one from the Alexandria database", "space_group": "P4/mmm", "cell": {"a": 5.299, "c": 12.7}, "sites": [["Ba", "1a", 0, 0, 0], ["Ba", "2e", 0, 0.5, 0.5], ["Ba", "2h", 0.5, 0.5, 0.2504], ["Au", "1c", 0.5, 0.5, 0], ["Bi", "2g", 0, 0, 0.2921], ["O", "1d", 0.5, 0.5, 0.5]]}}, "notes_on_the_results": {"notes": ["No moments survive from a start with parallel spins."], "on_the_method": {"known_error": "On compounds with a large volume per atom in our tests, it missed measured formation enthalpies by 0.06 eV per atom and volumes by 1.7% on average. Its competing phases and elements may have used any of our builds. Put on one zero, their energies agreed within 0.13 meV per atom in nine of ten, but about one magnetic run in fifty ended in another state."}}, "run_times": {"relaxation_and_ground_state": ["The learned potential PET-MAD, first guess at the structure, which DFT may not use (9 atoms): 16 s on 4 vCPUs (AMD EPYC).", "Our DFT code, r²SCAN+rVV10 single point, 3 runs (9 atoms): from 9 s (100 k-points, light settings) to 26 s (32 k-points, spin-polarised) on 4 vCPUs (AMD EPYC), summing to 52 s.", "Our DFT code, r²SCAN+rVV10 relaxation, 2 runs (9 atoms): 9 s (100 k-points, 5 steps) and 10 s (256 k-points, 2 steps) on 16 vCPUs (AMD EPYC).", "Our DFT code, r²SCAN+rVV10 single point with band energies (9 atoms, 128 k-points, bands at 85 k-points): 12 s on 16 vCPUs (AMD EPYC).", "Our DFT code, r²SCAN+rVV10 single point with density of states (9 atoms, 64 k-points, 512-point k-mesh for the density of states): 9 s on 16 vCPUs (AMD EPYC).", "Our DFT code, r²SCAN+rVV10+SOC single point with density of states (9 atoms, 64 k-points, 512-point k-mesh for the density of states): 26 s on 16 vCPUs (AMD EPYC).", "Together these used 22 vCPU-minutes."]}}